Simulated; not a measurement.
{"formula": "BaCO3", "space_group": "Pnma", "property": "relaxed structure and ground state", "method": {"name": "r²SCAN+D3", "program": "dft", "in_general": "The crystal is relaxed with density functional theory in a plane-wave PAW code, using r²SCAN+D3, with spin. That is r²SCAN, a meta-GGA functional, with the D3(BJ) correction for dispersion forces. DFT starts from a learned potential's guess (PET-MAD or PET-OMat) where that lies near the starting structure, and from the starting structure too where the guess goes far. A few collinear magnetic orders are tried wherever a moment survives, and the relaxation keeps the starting symmetry unless such an order lowers it. All this is at 0 K, for perfectly ordered crystals, without zero-point energy, spin–orbit coupling or a Hubbard U. D3 adds an attraction between pairs of atoms, whose strength goes by their elements and their numbers of neighbours. It is used with Becke–Johnson damping and without its three-body term. D4 has one, but its pair terms differ too, since they depend on charges and have other fitted numbers. In the binding between layers, chains or molecules, that difference outweighed the triples in about half of 38 crystals that we compared. For some elements the pairs' strength can change abruptly with the number of neighbours, which put steps of up to 75 meV per atom in the energies of their measured crystals as we scaled the cells. Such steps turned up with Cr, Mn, Fe, Co, Ni, Ge, Mo, Tc, Ru, Pd, In, Sn, W, Re, Tl and Pb, though seldom with some of them."}, "values": {"volume_Å3_per_atom": 15.05, "density_g_per_cm3": 4.35, "formation_energy_eV_per_atom": -2.479, "band_gap_eV": 5.01, "least_direct_gap_eV": 5.01, "magnetic_order": "none"}, "structure": {"cell": {"a": 6.335, "b": 5.323, "c": 8.925}, "sites": [["Ba", "4c", 0.2455, 0.25, 0.0837], ["C", "4c", 0.0844, 0.25, 0.7438], ["O", "4c", 0.0917, 0.25, 0.5995], ["O", "8d", 0.0843, 0.0403, 0.8161]], "relaxed_in": "r²SCAN+D3", "starting_structure": "a measured one from the Crystallography Open Database", "before_relaxation": {"space_group": "Pnma", "cell": {"a": 6.434, "b": 5.315, "c": 8.904}, "sites": [["Ba", "4c", 0.2456, 0.25, 0.0836], ["C", "4c", 0.0783, 0.25, 0.7444], ["O", "4c", 0.0894, 0.25, 0.5989], ["O", "8d", 0.082, 0.0399, 0.8168]]}}, "measured": ["Measured at an unlisted temperature: a = 6.434 Å, b = 5.315 Å and c = 8.904 Å (Antao and Hassan, The Canadian Mineralogist, 2009; COD 9013804). The relaxed volume is 1.2% smaller. In the measured cell, the relaxed fractional coordinates put every atom within 0.04 Å of its measured place."], "notes_on_the_results": {"notes": ["Relaxed BaCO₃: space group Pnma, 20 atoms in the primitive cell, 15.05 Å³ per atom, 4.35 g/cm³", "Neighbours: Ba has 9 O at 2.74 to 2.86 Å. C has 3 O at 1.29 Å. O1 has 1 C at 1.29 Å and 3 Ba (1 at 2.74 and 2 at 2.86 Å). O2 has 1 C at 1.29 Å and 3 Ba (1 at 2.75, 1 at 2.80 and 1 at 2.83 Å). The shortest Ba–C distance is 3.20 Å.", "Formation energy: −2.479 eV per atom, from bcc Ba (space group Im-3m), graphite (space group P6_3/mmc) and O₂ molecules.", "Magnetism: no moments survive from a start with parallel spins.", "Band gap (r²SCAN+D3): 5.01 eV, direct, at Γ."]}, "run_times": {"this_calculation": ["r²SCAN+D3 single point, 2 runs (20 atoms): 13 s (36 k-points, spin-polarised) and 17 s (120 k-points) on 4 vCPUs (AMD EPYC).", "r²SCAN+D3 relaxation (20 atoms, 36 k-points, 5 steps): 9 s on 16 vCPUs (AMD EPYC).", "r²SCAN+D3 single point with band energies (20 atoms, 36 k-points, bands at 72 k-points): 10 s on 16 vCPUs (AMD EPYC).", "r²SCAN+D3 single point with band energies (20 atoms, 36 k-points, bands at 4 k-points): 8 s on 4 vCPUs (AMD EPYC).", "s-dftd3, D3 dispersion energies at several volumes (20 atoms): 1 s on 4 vCPUs (Intel Xeon).", "Together these used 7.7 vCPU-minutes."]}}